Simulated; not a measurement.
{"formula": "Cu2CdO4", "space_group": "I4_1/a", "property": "infrared spectrum", "method": {"name": "r²SCAN, from the harmonic vibrations at Γ and the Born charges", "program": "dft", "known_error": "In our tests of r²SCAN on 200 measured infrared and Raman lines of 41 crystals, half of the frequencies were within 1.6% and nine in ten within 7%, soft ones worst, but no intensity was compared with a measurement."}, "notes": ["By symmetry, the optical modes are 3Ag + 4Bg + 4Eg, seen in Raman spectra alone; 6Au + 6Eu, seen in infrared spectra alone; and 6Bu, seen in neither.", "The lines are at their harmonic, transverse frequencies. Stability away from Γ wasn't calculated. Only some are described one by one, mostly the strongest. Intensities are areas, averaged over directions and for a mole of the formula as it's written. A relative one has the largest as 100, and is null where symmetry forbids the line. Brackets give the direction of the field that is absorbed. Only the main shares of the kinetic energy are given. A line with no motion named may still stretch bonds.", "The remaining notes are on the crystal's structure and ground state.", "The gap of an oxide of Zn, Cd, In or tetravalent Sn in r²SCAN is often half the real one."], "values": {"infrared_active_lines": 12, "strongest_line_cm-1": 663, "its_intensity_km_per_mol": 793, "total_intensity_km_per_mol": 2294, "highest_polar_longitudinal_frequency_cm-1": 694, "lines": [{"frequency_cm-1": 130, "symmetry": "Au (∥ c)", "relative_intensity": 8, "raman_active": false, "kinetic_energy": "Cd 56%, Cu 33%"}, {"frequency_cm-1": 145, "symmetry": "Eu (⊥ c)", "relative_intensity": 16, "raman_active": false, "kinetic_energy": "Cd 59%, Cu 35%"}, {"frequency_cm-1": 203, "symmetry": "Eu (⊥ c)", "relative_intensity": 4, "raman_active": false, "kinetic_energy": "Cu 84%"}, {"frequency_cm-1": 281, "symmetry": "Eu (⊥ c)", "relative_intensity": 7, "raman_active": false, "kinetic_energy": "Cu 72%, O 24%"}, {"frequency_cm-1": 348, "symmetry": "Eu (⊥ c)", "relative_intensity": 15, "raman_active": false, "kinetic_energy": "O 87%"}, {"frequency_cm-1": 403, "symmetry": "Au (∥ c)", "relative_intensity": 6, "raman_active": false, "kinetic_energy": "O 80%, Cu 20%"}, {"frequency_cm-1": 574, "symmetry": "Eu (⊥ c)", "relative_intensity": 65, "raman_active": false, "kinetic_energy": "O 68%, Cu 32%", "motion": "stretches Cu–O"}, {"frequency_cm-1": 663, "symmetry": "Au (∥ c)", "relative_intensity": 100, "raman_active": false, "kinetic_energy": "O 77%, Cu 23%", "motion": "stretches Cu–O"}, {"frequency_cm-1": 670, "symmetry": "Eu (⊥ c)", "relative_intensity": 68, "raman_active": false, "kinetic_energy": "O 78%, Cu 22%", "motion": "stretches Cu–O"}, {"frequency_cm-1": 697, "symmetry": "Bu", "relative_intensity": null, "raman_active": false, "kinetic_energy": "O 85%", "motion": "stretches Cu–O"}], "all_absorbing_lines_cm-1": [130, 145, 182, 198, 203, 281, 348, 403, 574, 602, 663, 670], "their_relative_intensities": [8, 16, 0, 0, 4, 7, 15, 6, 65, 0, 100, 68]}, "structure": {"origin_choice": 2, "cell": {"a": 5.648, "c": 9.358}, "sites": [["Cu", "8c", 0, 0, 0], ["Cd", "4b", 0, 0.25, 0.625], ["O", "16f", 0.1424, 0.0284, 0.8252]], "relaxed_in": "r²SCAN", "starting_structure": "a calculated one from the Materials Project"}, "ground_state": {"method": "r²SCAN", "program": "dft", "energy_above_hull_meV_per_atom": 0, "magnetic_order": "none"}, "notes_on_the_results": {"notes": ["The Born charges, as means over directions and each element's atoms, are 1.59 for Cu, 2.60 for Cd and −1.44 for O."]}, "run_times": {"this_property": ["r²SCAN DFPT Γ-point phonons, permittivity and Born charges with their ground state (14 atoms, 245 k-points, 384-point k-mesh for the field's response in a reduced basis): 15 min on 16 vCPUs (AMD EPYC)."]}}